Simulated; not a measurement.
{"formula": "SrScPuO6", "space_group": "P-31c", "property": "Bader charges", "method": {"name": "r²SCAN+U (U = 1 eV on Pu), with Bader's analysis of the density", "program": "our DFT code", "known_error": "In our tests on over 100 crystals, our DFT code's and VASP's mean charges of an element differed by 0.01 e in the median, and by about 0.3 e at most, in perchlorates, where our DFT code's match a calculation with all the electrons."}, "notes": ["A Bader charge is not an oxidation state: in a salt it's usually smaller, and in an alloy it also counts how the atoms share the space.", "Our own script averages the atoms' charges, and gives any maximum of the density on a bond between two like atoms of a non-metal or metalloid to those atoms.", "The values leave out spin–orbit coupling.", "The remaining notes are on the crystal's structure and ground state.", "With spin–orbit coupling a gap in r²SCAN+U is usually too narrow, so it needn't be nearer the real one than the gap without.", "r²SCAN+U can choose the wrong magnetic order, or give one to a crystal that really has none."], "caution": "The crystal's structure or ground state is in some doubt; see the notes after the results.", "values": {"mean_charges_e": {"Sr": 1.71, "Sc": 2.09, "Pu": 2.74, "O": -1.09}, "mean_basin_volumes_Å3": {"Sr": 17.9, "Sc": 8.6, "Pu": 13.1, "O": 16.2}}, "structure": {"cell": {"a": 5.512, "c": 10.406}, "sites": [["Sr", "2b", 0, 0, 0], ["Sc", "2c", "1/3", "2/3", 0.25], ["Pu", "2d", "2/3", "1/3", 0.25], ["O", "12i", 0.0151, 0.3771, 0.6461]], "relaxed_in": "r²SCAN+U (U = 1 eV on Pu)", "starting_structure": "a calculated one from the Alexandria database"}, "ground_state": {"method": "r²SCAN+U", "program": "our DFT code", "energy_above_hull_meV_per_atom": 74, "magnetic_order": "ferromagnetic", "kind_of_order_is_decided_in_this_method": false}, "notes_on_the_results": {"notes": ["The remaining notes are on the crystal's structure and ground state.", "The ground state's moments on plutonium are the spins alone, without the orbital moments that spin–orbit coupling brings. The real moments on plutonium, and their order, may be quite different, or they may vanish.", "The magnetic order is undecided, since the lowest states are too close to rank with confidence.", "The gap depends on the order: in r²SCAN+U and on the same k-points, another state, with opposed spins and no net moment, has a gap that is 0.07 eV wider."]}, "run_times": {"this_property": ["Our DFT code, r²SCAN+U single point with Bader charges (18 atoms, 196 k-points, spin-polarised): 16 s on 16 vCPUs (AMD EPYC)."]}}